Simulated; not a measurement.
{"material": "amorphous SiO₂/largely crystalline HfO₂ with an oxide layer of 50% Ge and 50% Ra", "family": "dipole layers between amorphous silica and largely crystalline hafnia", "design": {"dopant": "Ra", "codopant": "Ge", "share": 50}, "added_cations_1e14_per_cm2": {"Ge": 3.63, "Ra": 3.63}, "method": "Learned potentials made this structure. NEP89 quenched the two films, and PET-MAD relaxed them, and then, with every mass set to 25 u, melted the middle of the stack at 5000 K, held it at 3200 K for 4.5 ps, cooled it to 1400 K in 9 ps and then to 100 K, and relaxed it. r²SCAN at 500 eV (PAW, Γ point, dipole correction) then relaxed it for up to 12 steps, towards 0.12 eV/Å. Atoms tagged 0 stayed where the potentials put them, and those tagged 2 moved as one body. The undoped stacks' and crystalline oxides' values were calculated beforehand in the DFT code, with the same PAW files. A threshold shift is the vacuum step of a blank, which is the same stack with a layer of HfO₂, less this stack's.", "check_against_measurements": "This method missed its check: for six elements, differences between mean shifts were 0.32 V off, where 0.25 was allowed and predicting no change gives 0.44. That supports a large change's direction, and not its size. The other quantities are unchecked. No measured shift was compared for Ge. No measured shift was compared for Ra.", "limits": "There is no silicon channel, gate metal or fixed charge, and the layer was put at the interface by hand. The potentials have no explicit long-range electrostatics. PET-MAD's energies favour large dipoles more than r²SCAN's do, so it probably exaggerates differences between layers. The slab's free faces can set its gap. The melt's height is fixed by an assumed volume for each oxide, which the added thickness mostly repeats.", "note": "This is one small glass. Its step scatters from glass to glass by 0.6 to 1.2 V, depending on the layer, so only the mean of many is a prediction. A state's shares are as the DFT code divides it among the atoms, and another division would give other shares.", "zero_of_the_shifts": "The blank only adds HfO₂ to HfO₂, which should shift nothing, yet its vacuum step lies 0.26 ± 0.05 V from that of the stack with no layer, for an unknown cause. So the zero of these shifts is unsure by about that much, and those from the blank were mostly more negative than the measured ones.", "threshold_shift_of_all_cells_V": {"mean": -0.895, "standard_error": 0.082, "cells": 118, "mean_from_the_stack_with_no_layer": -0.644}, "r2SCAN": {"vacuum_step_hafnia_less_silica_eV": -0.627, "slab_gap_eV": 4.02, "highest_filled_state_shares": {"O": 0.94, "Si": 0.0, "Hf": 0.05, "Ge": 0.0, "Ra": 0.0}, "lowest_empty_state_shares": {"O": 0.65, "Si": 0.08, "Hf": 0.06, "Ge": 0.13, "Ra": 0.08}, "threshold_shift_V": -0.866, "largest_force_left_eV_per_angstrom": 0.107, "dopants": {"Ge": {"effective_coordination_number": 4.13, "oxygen_bond_angstrom": 1.775, "share_of_its_oxygens_on_Si": 0.2, "share_of_its_oxygens_on_Hf": 0.6}, "Ra": {"effective_coordination_number": 5.6, "oxygen_bond_angstrom": 2.806, "share_of_its_oxygens_on_Si": 0.22, "share_of_its_oxygens_on_Hf": 0.65}}, "Si_O_Si_bridges": 46, "oxygens_on_one_Si": 4, "O_O_bonds": 0}, "HSE06_on_that_structure": {"vacuum_step_hafnia_less_silica_eV": -0.722, "slab_gap_eV": 5.007}, "structure_from_the_learned_potentials": {"cell_angstrom": [10.5, 10.5, 29.0], "elements": "O Si Si O O Si Si O O Si O O Si O O O O O Si O O O O O O O O O Si O O Si O O O Si Si O O O Si O O O Si O O Si O O Si Si Si O Si O O O O Si O O Si Si Si O Si Si O O O O Hf Hf O Hf Hf O O O Hf Hf O O O O O O O O O O Hf O O O Hf Hf Hf O O O O O O Hf O Hf O O O O O O O O O Hf Hf Hf O O O Hf O O O Hf O O Hf Hf Hf O O Hf O O Hf O O Hf O Hf Ge Ge Ra O O O O Ra O Ra O O O Ra O Ge O O O Ge", "tags": "10001011111010010011000010101010111011110000100001011100011010100010011012111211221212221212222112122111222112121122222121111112121121222211112211111111111111111111", "positions_angstrom": [[10.142, 0.159, 9.684], [2.773, 7.508, 5.908], [5.548, 6.995, 6.712], [3.584, 1.217, 7.653], [2.618, 1.563, 10.123], [3.217, 6.475, 8.418], [10.015, 5.27, 10.471], [0.874, 4.815, 13.814], [4.418, 9.998, 9.476], [4.432, 9.737, 12.605], [7.744, 2.602, 9.047], [2.497, 7.604, 7.507], [2.291, 1.517, 11.725], [8.548, 8.969, 5.75], [0.393, 4.509, 6.486], [9.967, 9.247, 11.896], [6.854, 7.806, 7.224], [10.115, 5.268, 8.849], [3.83, 1.033, 9.197], [5.764, 10.191, 11.708], [9.142, 8.653, 8.32], [6.147, 5.694, 5.95], [2.276, 0.732, 5.52], [8.913, 0.657, 7.287], [0.874, 4.661, 11.114], [10.33, 0.14, 5.143], [0.809, 0.99, 11.947], [8.212, 4.478, 7.194], [9.947, 0.309, 11.322], [4.796, 1.503, 5.37], [8.745, 4.522, 11.178], [2.027, 4.667, 6.44], [3.113, 6.739, 10.03], [8.7, 1.101, 11.807], [5.237, 1.677, 9.833], [0.05, 9.358, 8.74], [6.505, 3.691, 9.196], [3.338, 0.441, 12.373], [4.851, 9.845, 14.161], [1.541, 7.622, 12.077], [6.69, 4.342, 6.651], [7.545, 0.778, 5.026], [4.416, 7.71, 5.756], [2.776, 3.269, 6.03], [5.809, 0.109, 10.131], [5.593, 3.934, 7.793], [2.401, 5.958, 5.472], [9.656, 5.201, 7.302], [9.346, 6.672, 6.691], [6.224, 3.757, 10.863], [8.824, 0.057, 5.755], [1.776, 4.535, 12.46], [0.263, 8.035, 11.2], [0.883, 8.42, 9.74], [1.202, 10.078, 5.848], [2.55, 5.073, 7.928], [4.798, 6.534, 8.072], [9.784, 6.788, 10.981], [2.384, 2.994, 12.467], [6.364, 1.635, 5.783], [7.109, 5.275, 9.33], [6.475, 1.238, 7.366], [7.23, 5.108, 10.932], [3.366, 1.736, 6.137], [7.773, 1.135, 8.349], [0.888, 9.844, 7.438], [2.993, 7.056, 11.616], [8.456, 7.984, 7.016], [6.737, 3.186, 5.538], [3.025, 5.606, 12.4], [7.261, 0.006, 9.453], [1.851, 8.677, 5.254], [4.925, 3.089, 19.802], [4.761, 1.958, 23.548], [1.66, 1.644, 18.597], [8.255, 2.949, 19.875], [1.248, 8.178, 19.772], [3.01, 0.81, 23.972], [2.926, 9.712, 20.292], [8.004, 1.642, 18.232], [3.008, 9.875, 22.444], [6.514, 9.874, 22.443], [6.347, 5.656, 16.401], [4.761, 3.211, 21.966], [6.362, 7.556, 14.382], [6.513, 8.501, 23.913], [10.011, 8.5, 23.924], [8.272, 8.463, 21.961], [5.35, 3.891, 18.002], [3.009, 6.062, 23.973], [6.558, 9.418, 20.239], [4.761, 0.486, 22.157], [10.008, 4.62, 22.449], [8.26, 5.739, 22.153], [6.512, 0.809, 23.971], [3.528, 4.566, 15.833], [8.431, 8.297, 19.843], [4.76, 7.208, 23.544], [4.595, 8.182, 19.943], [1.253, 8.462, 21.961], [8.263, 3.213, 21.964], [9.982, 9.616, 20.287], [4.523, 1.414, 18.73], [9.992, 1.864, 19.954], [1.26, 0.49, 22.155], [3.007, 4.622, 22.451], [4.759, 5.736, 22.158], [1.178, 3.225, 19.771], [6.642, 4.37, 20.226], [6.512, 3.25, 23.919], [4.629, 2.057, 15.087], [8.263, 0.489, 22.152], [5.984, 4.554, 13.96], [1.059, 7.077, 18.056], [1.26, 3.211, 21.968], [3.006, 8.502, 23.912], [6.511, 6.061, 23.971], [8.263, 1.956, 23.546], [6.511, 4.623, 22.448], [6.756, 5.435, 18.284], [4.762, 8.461, 21.961], [3.067, 3.879, 20.226], [2.958, 7.133, 19.825], [6.39, 0.292, 18.642], [4.688, 9.363, 18.344], [5.707, 6.81, 19.155], [8.35, 9.639, 18.302], [8.262, 7.208, 23.544], [6.201, 0.058, 16.545], [10.006, 3.248, 23.922], [10.052, 0.444, 18.546], [5.378, 3.92, 15.837], [1.257, 7.21, 23.545], [10.064, 7.06, 20.082], [10.008, 6.057, 23.973], [10.011, 9.87, 22.446], [10.01, 0.805, 23.974], [1.258, 5.737, 22.157], [2.978, 0.114, 18.421], [9.91, 1.36, 16.723], [6.541, 1.769, 20.164], [10.16, 5.742, 18.372], [3.01, 3.251, 23.924], [1.26, 1.956, 23.55], [9.849, 5.078, 14.799], [8.619, 2.645, 16.709], [3.208, 6.914, 16.519], [8.287, 6.834, 18.341], [6.732, 6.248, 11.91], [7.137, 2.71, 15.833], [4.006, 8.226, 12.162], [8.275, 8.357, 15.778], [1.126, 9.639, 18.248], [1.811, 2.661, 15.808], [9.636, 3.432, 15.335], [8.59, 5.855, 13.878], [3.208, 0.063, 16.376], [6.92, 2.143, 13.075], [8.52, 4.073, 18.003], [4.762, 0.393, 15.609], [9.953, 4.41, 20.247], [0.988, 4.245, 18.09], [10.086, 6.074, 16.189], [6.786, 6.079, 13.688]]}, "structure_after_r2SCAN": {"cell_angstrom": [10.5, 10.5, 29.0], "elements": "O Si Si O O Si Si O O Si O O Si O O O O O Si O O O O O O O O O Si O O Si O O O Si Si O O O Si O O O Si O O Si O O Si Si Si O Si O O O O Si O O Si Si Si O Si Si O O O O Hf Hf O Hf Hf O O O Hf Hf O O O O O O O O O O Hf O O O Hf Hf Hf O O O O O O Hf O Hf O O O O O O O O O Hf Hf Hf O O O Hf O O O Hf O O Hf Hf Hf O O Hf O O Hf O O Hf O Hf Ge Ge Ra O O O O Ra O Ra O O O Ra O Ge O O O Ge", "tags": "10001011111010010011000010101010111011110000100001011100011010100010011012111211221212221212222112122111222112121122222121111112121121222211112211111111111111111111", "positions_angstrom": [[10.219, 0.139, 9.702], [2.773, 7.508, 5.908], [5.548, 6.995, 6.712], [3.584, 1.217, 7.653], [2.609, 1.194, 10.076], [3.217, 6.475, 8.418], [10.081, 5.122, 10.468], [0.99, 4.455, 13.663], [4.522, 9.8, 9.242], [4.608, 9.502, 12.554], [7.752, 2.606, 9.013], [2.497, 7.604, 7.507], [2.409, 1.241, 11.693], [8.548, 8.969, 5.75], [0.393, 4.509, 6.486], [9.971, 9.119, 11.831], [6.854, 7.806, 7.224], [10.115, 5.268, 8.849], [3.868, 0.832, 9.151], [5.861, 9.853, 11.534], [9.142, 8.653, 8.32], [6.147, 5.694, 5.95], [2.276, 0.732, 5.52], [8.913, 0.657, 7.287], [0.951, 4.427, 10.988], [10.33, 0.14, 5.143], [0.938, 0.738, 12.022], [8.212, 4.478, 7.194], [10.032, 0.205, 11.35], [4.796, 1.503, 5.37], [8.801, 4.368, 11.133], [2.027, 4.667, 6.44], [3.119, 6.696, 10.017], [8.824, 1.049, 11.822], [5.218, 1.456, 9.901], [0.05, 9.358, 8.74], [6.546, 3.73, 9.173], [3.496, 0.199, 12.343], [5.236, 9.692, 14.011], [1.617, 7.576, 12.056], [6.69, 4.342, 6.651], [7.545, 0.778, 5.026], [4.416, 7.71, 5.756], [2.776, 3.269, 6.03], [5.853, -0.096, 10.022], [5.593, 3.934, 7.793], [2.401, 5.958, 5.472], [9.656, 5.201, 7.302], [9.346, 6.672, 6.691], [6.219, 3.701, 10.81], [8.824, 0.057, 5.755], [1.874, 4.264, 12.325], [0.317, 7.927, 11.171], [0.862, 8.337, 9.689], [1.202, 10.078, 5.848], [2.55, 5.073, 7.928], [4.798, 6.534, 8.072], [9.909, 6.617, 11.056], [2.573, 2.766, 12.29], [6.364, 1.635, 5.783], [7.153, 5.289, 9.375], [6.475, 1.238, 7.366], [7.294, 4.994, 10.975], [3.366, 1.736, 6.137], [7.773, 1.135, 8.349], [0.888, 9.844, 7.438], [3.03, 6.911, 11.617], [8.456, 7.984, 7.016], [6.737, 3.186, 5.538], [3.05, 5.422, 12.298], [7.33, -0.043, 9.399], [1.851, 8.677, 5.254], [5.388, 2.5, 19.756], [5.25, 1.351, 23.471], [2.102, 0.99, 18.565], [8.722, 2.409, 19.797], [1.79, 7.527, 19.694], [3.499, 0.202, 23.895], [3.459, 9.092, 20.217], [8.34, 1.183, 18.135], [3.496, 9.268, 22.368], [7.002, 9.267, 22.366], [6.491, 5.384, 16.614], [5.249, 2.604, 21.889], [6.41, 7.175, 14.549], [7.002, 7.894, 23.836], [10.5, 7.893, 23.847], [8.76, 7.856, 21.884], [5.855, 3.386, 18.036], [3.497, 5.455, 23.896], [7.02, 8.987, 20.213], [5.25, -0.121, 22.08], [10.497, 4.013, 22.372], [8.749, 5.132, 22.076], [7.0, 0.202, 23.894], [3.874, 4.184, 15.889], [8.818, 7.663, 19.733], [5.249, 6.601, 23.468], [5.187, 7.578, 19.88], [1.741, 7.855, 21.884], [8.752, 2.606, 21.887], [10.46, 9.025, 20.206], [4.978, 0.826, 18.673], [10.42, 1.274, 19.851], [1.748, -0.118, 22.079], [3.496, 4.014, 22.374], [5.248, 5.129, 22.081], [1.618, 2.626, 19.685], [7.106, 3.809, 20.19], [7.001, 2.643, 23.842], [4.923, 1.673, 15.242], [8.751, -0.118, 22.076], [6.206, 4.227, 14.054], [1.749, 6.391, 18.019], [1.748, 2.604, 21.892], [3.495, 7.894, 23.836], [6.999, 5.454, 23.895], [8.751, 1.349, 23.47], [6.999, 4.015, 22.371], [7.284, 4.968, 18.338], [5.25, 7.854, 21.884], [3.519, 3.266, 20.149], [3.584, 6.517, 19.813], [6.871, -0.221, 18.601], [5.181, 8.695, 18.233], [6.832, 6.464, 19.614], [8.781, 9.109, 18.261], [8.751, 6.601, 23.467], [6.621, -0.432, 16.473], [10.495, 2.641, 23.846], [10.578, -0.171, 18.495], [5.678, 3.533, 15.963], [1.746, 6.602, 23.469], [10.54, 6.492, 19.917], [10.496, 5.45, 23.896], [10.499, 9.263, 22.37], [10.499, 0.198, 23.897], [1.747, 5.13, 22.08], [3.463, -0.501, 18.36], [10.277, 0.837, 16.692], [7.006, 1.219, 20.132], [10.701, 5.229, 18.188], [3.499, 2.644, 23.847], [1.748, 1.348, 23.474], [10.091, 4.657, 14.783], [8.971, 2.129, 16.626], [3.858, 6.699, 16.177], [8.84, 6.314, 18.11], [6.879, 6.068, 12.048], [7.488, 2.312, 15.749], [4.103, 7.988, 12.22], [8.542, 7.954, 15.808], [1.63, 8.994, 18.179], [2.142, 2.21, 15.777], [9.989, 3.006, 15.322], [8.766, 5.535, 14.025], [3.643, -0.533, 16.313], [6.842, 1.853, 13.008], [8.915, 3.594, 17.944], [5.171, -0.009, 15.618], [10.425, 3.812, 20.199], [1.332, 3.567, 17.99], [10.551, 5.66, 16.101], [6.967, 5.759, 13.813]]}, "run_times": ["melt and quench of 2 cells with the learned potential PET-MAD, 64 runs (164 atoms): 2,034 to 4,594 s each on 4 vCPUs (AMD EPYC, Intel Xeon).", "r²SCAN relaxation, 128 runs (164 atoms): 271 to 3,019 s each on 16 vCPUs (AMD EPYC, Intel Xeon).", "HSE06 single point, 4 runs (164 atoms): 438 to 837 s each on 16 vCPUs (AMD EPYC, Intel Xeon)."]}